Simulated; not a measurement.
{"formula": "FeCoB", "space_group": "Pnma", "property": "Bader charges", "method": {"name": "r²SCAN, with Bader's analysis of the density", "program": "our DFT code", "known_error": "In our tests on over 100 crystals, our DFT code's and VASP's mean charges of an element differed by 0.01 e in the median, and by about 0.3 e at most, in perchlorates, where our DFT code's match a calculation with all the electrons."}, "notes": ["A Bader charge is not an oxidation state: in a salt it's usually smaller, and in an alloy it also counts how the atoms share the space.", "Our own script averages the atoms' charges, and gives any maximum of the density on a bond between two like atoms of a non-metal or metalloid to those atoms.", "Electrons between the atoms, as in an electride, count as an atom's unless the density has a maximum there.", "The remaining notes are on the crystal's structure and ground state.", "r²SCAN puts the magnetic metals Cr, Fe and Co too low in energy beside many of their compounds, so one that has been made can seem unstable, most of all where that element is among its competing phases.", "r²SCAN can give a metal moments that are too large, or that the real one lacks, and can choose the wrong order."], "caution": "The crystal's structure or ground state is in some doubt; see the notes after the results.", "structure": {"cell": {"a": 5.367, "b": 3.189, "c": 6.348}, "sites": [["Fe", "4c", 0.0248, 0.25, 0.1771], ["Co", "4c", 0.1551, 0.25, 0.5614], ["B", "4c", 0.2748, 0.25, 0.8709]], "relaxed_in": "r²SCAN", "starting_structure": "a calculated one from the Open Quantum Materials Database"}, "values": {"mean_charges_e": {"Fe": 0.65, "Co": -0.09, "B": -0.56}, "mean_basin_volumes_Å3": {"Fe": 9.3, "Co": 9.7, "B": 8.2}}, "ground_state": {"method": "r²SCAN", "program": "our DFT code", "energy_above_hull_meV_per_atom": 61, "magnetic_order": "ferromagnetic"}, "notes_on_the_results": {"notes": ["The remaining notes are on the crystal's structure and ground state.", "Another structure of this formula, one from the Materials Project in space group Fmmm, lies 15 meV per atom below the crystal."]}, "run_times": {"this_property": ["Our DFT code, r²SCAN single point with Bader charges (12 atoms, 840 k-points, spin-polarised): 51 s on 16 vCPUs (AMD EPYC)."]}}